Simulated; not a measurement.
{"series": "O on Si's site in Si, at each charge, as a scatterer of heat", "what_changes": "the charge", "about": "These values are gathered from the members' own records, and the series may have further members that aren't given here. A pair of members is compared in the methods that have both. The methods disagree on it if two put it in opposite orders, each by more than any stated margin, and it's otherwise too close to tell if one is within that margin. Signs are counted likewise. A percentage is null where the mean size is within the margin. Agreement between methods doesn't show that they're right.", "quantities": [{"quantity": "the thermal resistivity that 1e20 defects per cm³ add at 300 K, in m K/kW", "methods_and_checks": ["Each value is from VASP's force constants in that method, our T-matrix for one defect, and phono3py's Boltzmann equation, with our own sum over the three lowest branches. HSE06 and PBEsol take part of their force constants from r²SCAN, so the three aren't independent. Scattering by free carriers is left out, and for dopants that give them the measured added resistivity is typically four times r²SCAN's. For other impurities r²SCAN's is typically off by a factor of 1.6, either way. Both missed our pass mark of 1.5. Defects nearly always lower the conductivity, so the tally of signs says little here."], "members": [{"member": "a charge of 0", "note": "It's rough in PBEsol, for a reason that its own record gives. In r²SCAN the guest has moved 1.1 Å off the site of the Si that it replaces, so it isn't a plain substitution, and is more like an interstitial beside a vacancy.", "r²SCAN": 14.6, "HSE06": 14.2, "PBEsol": 18.5}, {"member": "a charge of −1", "note": "It's rough in PBEsol, for a reason that its own record gives. In r²SCAN the guest has moved 1.1 Å off the site of the Si that it replaces, so it isn't a plain substitution, and is more like an interstitial beside a vacancy.", "r²SCAN": 10.6, "HSE06": 10.4, "PBEsol": 15.6}], "agreement": {"all methods": {"on_each_member's_sign": {"agree": 2, "disagree": 0}, "on_each_pair's_order": {"agree": 1, "disagree": 0}}, "HSE06 against r²SCAN": {"on_each_member's_sign": {"agree": 2, "disagree": 0}, "on_each_pair's_order": {"agree": 1, "disagree": 0}, "mean_difference": -0.3, "mean_absolute_difference_as_percent_of_the_mean_size": 2.4, "mean_absolute_difference_in_changes_between_members_as_percent_of_their_mean_size": 5.0}, "PBEsol against r²SCAN": {"on_each_member's_sign": {"agree": 2, "disagree": 0}, "on_each_pair's_order": {"agree": 1, "disagree": 0}, "mean_difference": 4.45, "mean_absolute_difference_as_percent_of_the_mean_size": 35.3, "mean_absolute_difference_in_changes_between_members_as_percent_of_their_mean_size": 27.5}}}, {"quantity": "the fall in the conductivity, as a mean over directions, at 300 K with 1e20 defects per cm³, in per cent", "methods_and_checks": ["Each value is from VASP's force constants in that method, our T-matrix for one defect, and phono3py's Boltzmann equation, with our own sum over the three lowest branches. HSE06 and PBEsol take part of their force constants from r²SCAN, so the three aren't independent. Scattering by free carriers is left out, and for dopants that give them the measured added resistivity is typically four times r²SCAN's. For other impurities r²SCAN's is typically off by a factor of 1.6, either way. Both missed our pass mark of 1.5. Defects nearly always lower the conductivity, so the tally of signs says little here."], "members": [{"member": "a charge of 0", "note": "It's rough in PBEsol, for a reason that its own record gives. In r²SCAN the guest has moved 1.1 Å off the site of the Si that it replaces, so it isn't a plain substitution, and is more like an interstitial beside a vacancy.", "r²SCAN": 69.9, "HSE06": 70.4, "PBEsol": 70.2}, {"member": "a charge of −1", "note": "It's rough in PBEsol, for a reason that its own record gives. In r²SCAN the guest has moved 1.1 Å off the site of the Si that it replaces, so it isn't a plain substitution, and is more like an interstitial beside a vacancy.", "r²SCAN": 62.8, "HSE06": 63.5, "PBEsol": 66.6}], "agreement": {"margin": 1.0, "all methods": {"on_each_member's_sign": {"agree": 2, "disagree": 0}, "on_each_pair's_order": {"agree": 1, "disagree": 0}}, "HSE06 against r²SCAN": {"on_each_member's_sign": {"agree": 2, "disagree": 0}, "on_each_pair's_order": {"agree": 1, "disagree": 0}, "mean_difference": 0.6, "mean_absolute_difference_as_percent_of_the_mean_size": 0.9, "mean_absolute_difference_in_changes_between_members_as_percent_of_their_mean_size": 2.8}, "PBEsol against r²SCAN": {"on_each_member's_sign": {"agree": 2, "disagree": 0}, "on_each_pair's_order": {"agree": 1, "disagree": 0}, "mean_difference": 2.05, "mean_absolute_difference_as_percent_of_the_mean_size": 3.1, "mean_absolute_difference_in_changes_between_members_as_percent_of_their_mean_size": 49.3}}}, {"quantity": "the guest's mean stiffness against being moved alone, as a change in per cent from that of the atom that it replaces", "methods_and_checks": ["Each value is from VASP's force constants in that method, our T-matrix for one defect, and phono3py's Boltzmann equation, with our own sum over the three lowest branches. HSE06 and PBEsol take part of their force constants from r²SCAN, so the three aren't independent. Scattering by free carriers is left out, and for dopants that give them the measured added resistivity is typically four times r²SCAN's. For other impurities r²SCAN's is typically off by a factor of 1.6, either way. Both missed our pass mark of 1.5."], "members": [{"member": "a charge of 0", "note": "It's rough in PBEsol, for a reason that its own record gives. In r²SCAN the guest has moved 1.1 Å off the site of the Si that it replaces, so it isn't a plain substitution, and is more like an interstitial beside a vacancy.", "r²SCAN": 2.0, "HSE06": 1.0, "PBEsol": -3.0}, {"member": "a charge of −1", "note": "It's rough in PBEsol, for a reason that its own record gives. In r²SCAN the guest has moved 1.1 Å off the site of the Si that it replaces, so it isn't a plain substitution, and is more like an interstitial beside a vacancy.", "r²SCAN": 9.0, "HSE06": 8.0, "PBEsol": 3.0}], "agreement": {"margin": 2.0, "all methods": {"on_each_member's_sign": {"agree": 1, "disagree": 0, "too_close_to_tell": 1}, "on_each_pair's_order": {"agree": 1, "disagree": 0}}, "HSE06 against r²SCAN": {"on_each_member's_sign": {"agree": 1, "disagree": 0, "too_close_to_tell": 1}, "on_each_pair's_order": {"agree": 1, "disagree": 0}, "mean_difference": -1.0, "mean_absolute_difference_as_percent_of_the_mean_size": 18.2, "mean_absolute_difference_in_changes_between_members_as_percent_of_their_mean_size": 0.0}, "PBEsol against r²SCAN": {"on_each_member's_sign": {"agree": 1, "disagree": 0, "too_close_to_tell": 1}, "on_each_pair's_order": {"agree": 1, "disagree": 0}, "mean_difference": -5.5, "mean_absolute_difference_as_percent_of_the_mean_size": 100.0, "mean_absolute_difference_in_changes_between_members_as_percent_of_their_mean_size": 14.3}}}]}